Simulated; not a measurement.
{"formula": "CsCaCl3", "space_group": "Pm-3m", "property": "the gap in a hybrid made for molecules, with unscreened exchange at long range", "method": {"name": "a long-range corrected hybrid, starting from the crystal as relaxed in r²SCAN+rVV10", "program": "dft", "settings": {"hybrid": "LC-wPBE"}, "run_in": "LC-ωPBE", "as_run": ["The DFT code calculated the crystal as relaxed in r²SCAN+rVV10, with no atom moved, in LC-ωPBE, which has no exact exchange at short range and 100% at long range, on PBE."], "in_general": "CAM-B3LYP (Yanai et al., 2004) and LC-ωPBE (Vydrov and Scuseria, 2006) lack a crystal's screening. Spin–orbit coupling and zero-point motion are left out. Allowing for those, in our tests CAM-B3LYP's gaps were 1 to 3 eV too wide in semiconductors and main-group oxides, and LC-ωPBE's 4 to 5, reaching 5 and 7 with partly filled d shells. CAM-B3LYP was within about 1 eV in alkali halides and alkaline-earth fluorides. The DFT code gives the levels and the moments. Our own scripts find the band edges, taking levels between the k-mesh's points from a like hybrid of shorter range."}, "notes": ["The DFT code calculated the crystal as relaxed in r²SCAN+rVV10, with no atom moved, in LC-ωPBE, which has no exact exchange at short range and 100% at long range, on PBE."], "values": {"band_gap_by_LC-ωPBE_in_eV": 12.22}, "structure": {"cell": {"a": 5.367}, "sites": [["Cs", "1a", 0, 0, 0], ["Ca", "1b", 0.5, 0.5, 0.5], ["Cl", "3c", 0, 0.5, 0.5]], "relaxed_in": "r²SCAN+rVV10", "starting_structure": "the ideal cubic perovskite, at the Materials Project's calculated volume"}, "notes_on_the_results": {"notes": ["Band gap (LC-ωPBE): 12.22 eV, indirect, from R to Γ. The least direct gap is 12.41 eV, at Γ. r²SCAN+rVV10's own gap is 6.11 eV, and its least direct gap is 6.32 eV."]}, "run_times": {"this_calculation": ["LC-ωPBE single point (5 atoms, 32 k-points): 9 s on 16 vCPUs (AMD EPYC)."]}}